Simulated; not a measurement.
{"formula": "Bi3V16O32", "space_group": "P1", "property": "orbital make-up of the electronic states", "method": {"name": "r²SCAN+U (U = 1 eV on V), with Löwdin's projections of the states", "program": "our DFT code", "known_error": "In our tests on eleven compounds of Cr to Ni, VASP's U, which acts on other orbitals than our DFT code's, gave the d states 1 to 9 points more of the valence edge, in one made the lowest empty state another band's, and moved the d states' centre up by up to 0.4 eV and the anion's p down by up to 0.6 in the five where those were compared, while another choice of orbitals often changes a share by 10 to 60% of itself."}, "notes": ["Our DFT code projects the states on free atoms' orbitals, made orthogonal by Löwdin's method, and our own script averages over energy, so counts and shares are approximate.", "A shell's centre is the mean energy of the middle 80% of its filled states, over all its element's atoms, and its marks are the means around their 10% and 90% points. Its count includes its share of the bonds, so a formally empty shell has one too.", "What a shell has below the lowest energy that is counted, as in the 2s bands of N, O and F, is left out, so its count can be short.", "Energies are from the valence-band top, and states are counted down to −12 eV, or −17 for Bi 6s. A shell may have gaps between its marks, so its centre is a mean and needn't be a level. Weight in a distant band can pull a mark far out, and the centre too.", "The U lowers the filled states of the shell that it acts on and raises the empty ones, so these figures depend on its size.", "The shares of the highest filled and the lowest empty state are means over any states that are degenerate with them. Those within 0.3 eV can differ, since a flatter band nearby can outweigh that state.", "The rest of the states lies in shells that aren't named, such as most elements' outer s, or in no orbital, as between the atoms. Most metals' empty p shells aren't projected on, so their neighbours' counts and shares take in part of that weight.", "These states are calculated without spin–orbit coupling, which would split Bi 6p, and could mix or swap the make-up of the band edges.", "The remaining notes are on the crystal's structure and ground state.", "The ground state's band edges weren't searched for again with spin–orbit coupling, so its gap with that may be too wide. The ground state's two gaps alone don't show whether spin–orbit coupling has inverted the bands.", "In our tests on oxides, the gap in r²SCAN with a U missed measured ones by 0.5 eV on average, and was about as often too wide as too narrow.", "With spin–orbit coupling a gap in r²SCAN+U is usually too narrow, unless the bands are inverted, so it needn't be nearer the real one than the gap without.", "r²SCAN+U can choose the wrong magnetic order, or give one to a crystal that really has none."], "caution": "The crystal's structure or ground state is in some doubt; see the notes after the results.", "values": {"filled_shells": {"Bi 6s": {"electrons_per_atom": 1.8, "centre_eV": -10.58, "lower_mark_eV": -11.8, "upper_mark_eV": -4.2}, "Bi 6p": {"electrons_per_atom": 1.7, "centre_eV": -4.06, "lower_mark_eV": -6.9, "upper_mark_eV": -1.5}, "V 3d": {"electrons_per_atom": 3.0, "centre_eV": -3.35, "lower_mark_eV": -6.4, "upper_mark_eV": -0.3}, "O 2p": {"electrons_per_atom": 4.9, "centre_eV": -4.51, "lower_mark_eV": -6.5, "upper_mark_eV": -2.7}}, "shares_within_0.3_eV_of_the_valence_band_top_percent": {"V 3d": 81, "O 2p": 16, "Bi 6p": 1, "the rest": 1}, "shares_within_0.3_eV_of_the_conduction_band_bottom_percent": {"V 3d": 58, "Bi 6p": 26, "O 2p": 12, "Bi 6s": 2, "the rest": 2}, "shares_of_the_highest_filled_state_percent": {"V 3d": 82, "O 2p": 16, "Bi 6p": 1, "the rest": 1}, "shares_of_the_lowest_empty_state_percent": {"Bi 6p": 44, "V 3d": 40, "O 2p": 11, "Bi 6s": 3, "the rest": 2}, "other_spins_edge_below_the_valence_band_top_eV": 1.63, "other_spins_edge_above_the_conduction_band_bottom_eV": 0.16, "top_and_bottom_have_opposite_spins": false}, "structure": {"cell": {"a": 7.086, "b": 8.34, "c": 10.25, "alpha": 99.89, "beta": 99.17, "gamma": 96.52}, "sites": [["Bi", "1a", 0.0066, 0.009, 0.0095], ["Bi", "1a", 0.0146, 0.7591, 0.7317], ["Bi", "1a", 0.0279, 0.4983, 0.4607], ["V", "1a", 0.2024, 0.4494, 0.9522], ["V", "1a", 0.2044, 0.2005, 0.7076], ["V", "1a", 0.1996, 0.9545, 0.4532], ["V", "1a", 0.2049, 0.7039, 0.2031], ["V", "1a", 0.4867, 0.8233, 0.9896], ["V", "1a", 0.4918, 0.5753, 0.7389], ["V", "1a", 0.4897, 0.322, 0.486], ["V", "1a", 0.4935, 0.0765, 0.2366], ["V", "1a", 0.5397, 0.1856, 0.9838], ["V", "1a", 0.5377, 0.4316, 0.2313], ["V", "1a", 0.5375, 0.9353, 0.7292], ["V", "1a", 0.5415, 0.687, 0.4772], ["V", "1a", 0.8239, 0.3085, 0.7603], ["V", "1a", 0.8295, 0.5524, 0.0118], ["V", "1a", 0.8254, 0.0611, 0.5151], ["V", "1a", 0.8241, 0.8055, 0.2651], ["O", "1a", 0.0564, 0.2331, 0.8582], ["O", "1a", 0.053, 0.4945, 0.1008], ["O", "1a", 0.0586, 0.9746, 0.6148], ["O", "1a", 0.0569, 0.7182, 0.3632], ["O", "1a", 0.3013, 0.4285, 0.7868], ["O", "1a", 0.305, 0.1756, 0.5387], ["O", "1a", 0.3134, 0.6798, 0.0315], ["O", "1a", 0.3024, 0.9314, 0.2905], ["O", "1a", 0.3574, 0.5258, 0.5433], ["O", "1a", 0.351, 0.0154, 0.0371], ["O", "1a", 0.3587, 0.7735, 0.7946], ["O", "1a", 0.3775, 0.2797, 0.2954], ["O", "1a", 0.3853, 0.3658, 0.0466], ["O", "1a", 0.3906, 0.1147, 0.7937], ["O", "1a", 0.3884, 0.8578, 0.5447], ["O", "1a", 0.3981, 0.6086, 0.297], ["O", "1a", 0.6321, 0.901, 0.1692], ["O", "1a", 0.6388, 0.3957, 0.6712], ["O", "1a", 0.64, 0.651, 0.924], ["O", "1a", 0.6392, 0.1424, 0.4239], ["O", "1a", 0.6566, 0.2386, 0.1695], ["O", "1a", 0.6698, 0.9827, 0.9242], ["O", "1a", 0.6701, 0.7361, 0.6724], ["O", "1a", 0.6736, 0.4922, 0.4254], ["O", "1a", 0.7193, 0.5753, 0.1798], ["O", "1a", 0.7202, 0.333, 0.9263], ["O", "1a", 0.7286, 0.082, 0.6827], ["O", "1a", 0.7139, 0.8292, 0.4351], ["O", "1a", 0.9703, 0.7892, 0.104], ["O", "1a", 0.9697, 0.5325, 0.8556], ["O", "1a", 0.9735, 0.2777, 0.6096], ["O", "1a", 0.9733, 0.0148, 0.3682]], "relaxed_in": "r²SCAN+U (U = 1 eV on V)", "starting_structure": "a calculated one from the Materials Project"}, "ground_state": {"method": "r²SCAN+U", "program": "our DFT code", "energy_above_hull_meV_per_atom": 13, "magnetic_order": "ferromagnetic", "kind_of_order_is_decided_in_this_method": false}, "notes_on_the_results": {"notes": ["The remaining notes are on the crystal's structure and ground state.", "The magnetic order is undecided, since the lowest states are too close to rank with confidence.", "The gap depends on the order: in r²SCAN+U and on the same k-points, another state, with opposed spins and no net moment, has a gap that is 0.11 eV wider.", "The electrons with a U may settle in several states, and this is the lowest that a search found in this cell."]}, "run_times": {"this_property": ["Our DFT code, r²SCAN+U single point with density of states (51 atoms, 60 k-points, 336-point k-mesh for the density of states, spin-polarised): 27 min on 16 vCPUs (AMD EPYC)."]}}